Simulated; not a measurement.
{"formula": "BaO2", "space_group": "Pnma", "property": "band gap under pressure", "method": {"name": "r²SCAN, from cells of slightly less and more volume with the shape and atoms relaxed, at 0 K", "program": "dft", "known_error": "In our tests of r²SCAN on nine mostly stiff crystals without moments, the gap's dE/d ln V was on average 1.0 eV from the measured one and its dE/dP 7 meV per GPa, though a soft crystal's error per GPa can be many times that."}, "notes": ["The remaining notes are on the crystal's structure and ground state.", "The gap in r²SCAN is typically 20 to 30% too narrow, by our tests."], "caution": "Some of these results are doubtful; see the notes after them.", "values": {"gap_slope_with_pressure_meV_per_GPa": null, "gap_slope_with_log_volume_eV": null, "least_direct_gap_slope_with_log_volume_eV": null, "hydrostatic_bulk_modulus_GPa": 65.3}, "measured": ["Measured on BaO2 (I4/mmm): bulk modulus 105 GPa."], "structure": {"cell": {"a": 8.6, "b": 5.367, "c": 4.332}, "sites": [["Ba", "4c", 0.1238, 0.25, 0.1607], ["O", "4c", 0.3124, 0.25, 0.6013], ["O", "4c", 0.4293, 0.25, 0.8481]], "relaxed_in": "r²SCAN", "starting_structure": "a guess, made by putting other elements into another crystal's structure, and relaxing or resizing it with learned potentials"}, "ground_state": {"method": "r²SCAN", "program": "dft", "energy_above_hull_meV_per_atom": 23, "band_gap_eV": 4.02, "magnetic_order": "none"}, "notes_on_the_results": {"notes": ["With 2% less and more volume (steps of 0.02 in ln V), and the shape and atoms relaxed, the pressure changes by +1.40 and −1.22 GPa, which is a bulk modulus of 65.3 GPa. Each 1% of volume changes a by 0.38%, b by 0.24% and c by 0.39%.", "The r²SCAN gap changes by +47 meV when squeezed and by −39 meV when stretched. Those make no single slope. The squeezed side alone gives a dE/d ln V of −2.36 eV and the stretched side −1.96, and neither counts as a result.", "The least direct gap changes by +47 meV when squeezed and by −39 meV when stretched. Those make no single slope. The squeezed side alone gives a dE/d ln V of −2.34 eV and the stretched side −1.93, and neither counts as a result.", "The remaining notes are on the crystal's structure and ground state.", "The crystal lies 23 meV per atom above another structure of this formula, a measured one (COD 9013413) in space group I4/mmm."]}, "run_times": {"this_property": ["r²SCAN relaxation in a fixed cell, 6 runs (12 atoms, 180 k-points): from 7 s (1 step) to 15 s (4 steps) on 16 vCPUs (AMD EPYC), summing to 68 s.", "r²SCAN single point with band energies, 3 runs (12 atoms, 48 k-points, bands at 61 k-points): 16 to 17 s each on 4 vCPUs (AMD EPYC), summing to 49 s.", "Together these used 21 vCPU-minutes."]}}